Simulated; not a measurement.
{"formula": "Y2PdGa2", "space_group": "P4/mbm", "property": "plasma frequency and Fermi velocity", "method": {"name": "r²SCAN", "program": "The DFT code and BoltzTraP2 26.3.1", "known_error": "In our tests on 28 metals, its plasma frequencies missed the measured ones by 13% in the median and were mostly too high, most of all in the magnets Fe and FeSn, at 1.7 and 2.6 times the measured."}, "notes": ["BoltzTraP2 interpolated the bands from 252 irreducible k-points. The sums over the Fermi surface are at 300 K, without spin–orbit coupling. The plasma frequency is Drude's, unscreened. All electrons are taken to have one mean free path λ, which isn't calculated. Correlations that make electrons heavier are left out."], "values": {"plasma_frequency_eV": 3.28, "rms_fermi_velocity_1e5_m_per_s": 3.85, "resistivity_times_mean_free_path_1e-16_ohm_m2": 18.6, "lowest_plasma_frequency_eV": 2.62, "highest_plasma_frequency_eV": 4.3, "resistivity_times_mean_free_path_along_best_axis_1e-16_ohm_m2": 10.5, "resistivity_times_mean_free_path_along_worst_axis_1e-16_ohm_m2": 30.0}, "structure": {"cell": {"a": 6.961, "c": 4.335}, "sites": [["Y", "4g", 0.1714, 0.6714, 0], ["Pd", "2b", 0, 0, 0.5], ["Ga", "4h", 0.3677, 0.8677, 0.5]], "relaxed_in": "r²SCAN", "starting_structure": "a calculated one from the Alexandria database"}, "ground_state": {"method": "r²SCAN", "program": "dft", "energy_above_hull_meV_per_atom": 77, "magnetic_order": "none"}, "notes_on_the_results": {"notes": ["The plasma frequency is 2.62 eV in the ab plane and 4.30 along c, with a root mean square of 3.28. On their own k-mesh, these sums have 0.58 states per eV and atom at the Fermi level.", "The resistivity times λ is 30.0 × 10⁻¹⁶ Ω m² in the ab plane and 10.5 along c, with a harmonic mean of 18.6.", "The remaining notes are on the crystal's structure and ground state.", "Another structure of this formula, one from Alexandria in space group C2/m, lies 58 meV per atom below the crystal."]}, "run_times": {"this_property": ["r²SCAN single point with band energies (10 atoms, 192 k-points, bands at 48 k-points): 22 s on 4 vCPUs (Intel Xeon).", "r²SCAN single point with band energies, 4 runs (10 atoms, 192 k-points): from 7 s (bands at 252 k-points) to 21 s (bands at 320 k-points) on 16 vCPUs, summing to 66 s.", "BoltzTraP2, band interpolation and Boltzmann transport, 3 runs (10 atoms, 6 bands): from 3 s (48 irreducible k-points) to 4 s (252 irreducible k-points) on 4 vCPUs (Intel Xeon), summing to 10 s.", "Together these used 20 vCPU-minutes."]}}